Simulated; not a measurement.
{"series": "the reactions of one bond (at Si109–Si110, one of the stack's own Si–Si bonds) in a stack of Si₄O₅N₂ on Si(001), by the reagent", "what_changes": "the reagent", "about": "These values are gathered from the members' own records, and the series may have further members that aren't given here. A pair of members is compared in the methods that have both. The methods disagree on it if two put it in opposite orders, each by more than any stated margin, and it's otherwise too close to tell if one is within that margin. Signs are counted likewise. A percentage is null where the mean size is within the margin. Agreement between methods doesn't show that they're right.", "quantities": [{"quantity": "the barrier from the start, in eV", "methods_and_checks": ["Plane-wave PAW DFT, with waves that fade out about a cutoff of 510 eV and end at 561, the one k-point (¼, ¼, ¼) and 0.01 eV of Gaussian smearing. A learned potential proposed each route, and r²SCAN and HSE06 each relaxed its ends and its elastic band, unless a member's note says otherwise. The other hybrids are single points on HSE06's path, and the other functionals on r²SCAN's. Each member has its own lowest route, so the partner atoms can differ, as well as what the series changes. A route has a start and an end. Each is this route's own local minimum, with the reactants or the products side by side, and their lowest form can lie well under it. Against 10 measured activation energies of H₂'s reaction with dangling bonds and of the H's loss, with zero-point terms, HSE06 was 0.35 eV off on average (16% of their size). That missed our marks, but beat predicting no change between like cases. The others' mean misses were: HISS 0.36 eV (17%), r²SCAN 0.39 eV (18%). At the Si and Ge of a channel, its barriers counted from H₂ in the gas were on average 0.33 eV too low (21%), and its energies to free an H atom 0.48 eV too high (18%). Some of the measured barriers count from H₂ dissolved in the oxide, which could move that first error by 0.1 eV (6%) either way. Those are all in Si, SiGe, SiC or SiO₂, and no other material's, passivant's or step's energy was checked."], "members": [{"member": "HF", "note": "The step is Si–Si + HF → Si–F + H–Si.", "HSE06": 1.5, "HISS": 1.57, "r²SCAN": 1.32, "r²SCAN+rVV10": 1.32, "RPBE": 1.38}, {"member": "H₂", "note": "The step is Si–Si + H₂ → Si–H + H–Si.", "HSE06": 2.21, "HISS": 2.34, "r²SCAN": 2.12, "r²SCAN+rVV10": 2.12, "RPBE": 2.21}, {"member": "H₂O", "note": "The step is Si–Si + H₂O → Si–OH + H–Si.", "HSE06": 2.16, "HISS": 2.32, "r²SCAN": 2.07, "r²SCAN+rVV10": 2.07, "RPBE": 2.12}, {"member": "H₂S", "note": "The step is Si–Si + H₂S → Si–SH + H–Si.", "HSE06": 1.79, "HISS": 1.91, "r²SCAN": 1.63, "r²SCAN+rVV10": 1.6, "RPBE": 1.9}, {"member": "NH₃", "note": "The step is Si–Si + NH₃ → Si–NH₂ + H–Si.", "HSE06": 2.41, "HISS": 2.58, "r²SCAN": 2.36, "r²SCAN+rVV10": 2.35, "RPBE": 2.39}], "agreement": {"margin": 0.05, "all methods": {"on_each_member's_sign": {"agree": 5, "disagree": 0}, "on_each_pair's_order": {"agree": 9, "disagree": 0, "too_close_to_tell": 1}}, "HISS against HSE06": {"on_each_member's_sign": {"agree": 5, "disagree": 0}, "on_each_pair's_order": {"agree": 9, "disagree": 0, "too_close_to_tell": 1}, "mean_difference": 0.13, "mean_absolute_difference_as_percent_of_the_mean_size": 6.5, "mean_absolute_difference_in_changes_between_members_as_percent_of_their_mean_size": 10.7}, "r²SCAN against HSE06": {"on_each_member's_sign": {"agree": 5, "disagree": 0}, "on_each_pair's_order": {"agree": 9, "disagree": 0, "too_close_to_tell": 1}, "mean_difference": -0.114, "mean_absolute_difference_as_percent_of_the_mean_size": 5.7, "mean_absolute_difference_in_changes_between_members_as_percent_of_their_mean_size": 14.7}, "r²SCAN+rVV10 against HSE06": {"on_each_member's_sign": {"agree": 5, "disagree": 0}, "on_each_pair's_order": {"agree": 9, "disagree": 0, "too_close_to_tell": 1}, "mean_difference": -0.122, "mean_absolute_difference_as_percent_of_the_mean_size": 6.1, "mean_absolute_difference_in_changes_between_members_as_percent_of_their_mean_size": 15.6}, "RPBE against HSE06": {"on_each_member's_sign": {"agree": 5, "disagree": 0}, "on_each_pair's_order": {"agree": 9, "disagree": 0, "too_close_to_tell": 1}, "mean_difference": -0.014, "mean_absolute_difference_as_percent_of_the_mean_size": 2.9, "mean_absolute_difference_in_changes_between_members_as_percent_of_their_mean_size": 22.3}}}, {"quantity": "the reverse barrier, in eV", "methods_and_checks": ["Plane-wave PAW DFT, with waves that fade out about a cutoff of 510 eV and end at 561, the one k-point (¼, ¼, ¼) and 0.01 eV of Gaussian smearing. A learned potential proposed each route, and r²SCAN and HSE06 each relaxed its ends and its elastic band, unless a member's note says otherwise. The other hybrids are single points on HSE06's path, and the other functionals on r²SCAN's. Each member has its own lowest route, so the partner atoms can differ, as well as what the series changes. A route has a start and an end. Each is this route's own local minimum, with the reactants or the products side by side, and their lowest form can lie well under it. Against 10 measured activation energies of H₂'s reaction with dangling bonds and of the H's loss, with zero-point terms, HSE06 was 0.35 eV off on average (16% of their size). That missed our marks, but beat predicting no change between like cases. The others' mean misses were: HISS 0.36 eV (17%), r²SCAN 0.39 eV (18%). At the Si and Ge of a channel, its barriers counted from H₂ in the gas were on average 0.33 eV too low (21%), and its energies to free an H atom 0.48 eV too high (18%). Some of the measured barriers count from H₂ dissolved in the oxide, which could move that first error by 0.1 eV (6%) either way. Those are all in Si, SiGe, SiC or SiO₂, and no other material's, passivant's or step's energy was checked."], "members": [{"member": "HF", "note": "The step is Si–Si + HF → Si–F + H–Si.", "HSE06": 1.94, "HISS": 2.12, "r²SCAN": 1.88, "r²SCAN+rVV10": 1.86, "RPBE": 1.65}, {"member": "H₂", "note": "The step is Si–Si + H₂ → Si–H + H–Si.", "HSE06": 1.73, "HISS": 1.93, "r²SCAN": 1.66, "r²SCAN+rVV10": 1.65, "RPBE": 1.55}, {"member": "H₂O", "note": "The step is Si–Si + H₂O → Si–OH + H–Si.", "HSE06": 1.85, "HISS": 2.07, "r²SCAN": 1.84, "r²SCAN+rVV10": 1.83, "RPBE": 1.66}, {"member": "H₂S", "note": "The step is Si–Si + H₂S → Si–SH + H–Si.", "HSE06": 1.09, "HISS": 1.21, "r²SCAN": 0.98, "r²SCAN+rVV10": 0.96, "RPBE": 0.95}, {"member": "NH₃", "note": "The step is Si–Si + NH₃ → Si–NH₂ + H–Si.", "HSE06": 1.67, "HISS": 1.88, "r²SCAN": 1.64, "r²SCAN+rVV10": 1.63, "RPBE": 1.48}], "agreement": {"margin": 0.05, "all methods": {"on_each_member's_sign": {"agree": 5, "disagree": 0}, "on_each_pair's_order": {"agree": 8, "disagree": 0, "too_close_to_tell": 2}}, "HISS against HSE06": {"on_each_member's_sign": {"agree": 5, "disagree": 0}, "on_each_pair's_order": {"agree": 8, "disagree": 0, "too_close_to_tell": 2}, "mean_difference": 0.186, "mean_absolute_difference_as_percent_of_the_mean_size": 11.2, "mean_absolute_difference_in_changes_between_members_as_percent_of_their_mean_size": 12.2}, "r²SCAN against HSE06": {"on_each_member's_sign": {"agree": 5, "disagree": 0}, "on_each_pair's_order": {"agree": 8, "disagree": 0, "too_close_to_tell": 2}, "mean_difference": -0.056, "mean_absolute_difference_as_percent_of_the_mean_size": 3.4, "mean_absolute_difference_in_changes_between_members_as_percent_of_their_mean_size": 12.8}, "r²SCAN+rVV10 against HSE06": {"on_each_member's_sign": {"agree": 5, "disagree": 0}, "on_each_pair's_order": {"agree": 8, "disagree": 0, "too_close_to_tell": 2}, "mean_difference": -0.07, "mean_absolute_difference_as_percent_of_the_mean_size": 4.2, "mean_absolute_difference_in_changes_between_members_as_percent_of_their_mean_size": 13.8}, "RPBE against HSE06": {"on_each_member's_sign": {"agree": 5, "disagree": 0}, "on_each_pair's_order": {"agree": 9, "disagree": 0, "too_close_to_tell": 1}, "mean_difference": -0.198, "mean_absolute_difference_as_percent_of_the_mean_size": 12.0, "mean_absolute_difference_in_changes_between_members_as_percent_of_their_mean_size": 16.5}}}, {"quantity": "the reaction energy, in eV", "methods_and_checks": ["Plane-wave PAW DFT, with waves that fade out about a cutoff of 510 eV and end at 561, the one k-point (¼, ¼, ¼) and 0.01 eV of Gaussian smearing. A learned potential proposed each route, and r²SCAN and HSE06 each relaxed its ends and its elastic band, unless a member's note says otherwise. The other hybrids are single points on HSE06's path, and the other functionals on r²SCAN's. Each member has its own lowest route, so the partner atoms can differ, as well as what the series changes. A route has a start and an end. Each is this route's own local minimum, with the reactants or the products side by side, and their lowest form can lie well under it. Against 10 measured activation energies of H₂'s reaction with dangling bonds and of the H's loss, with zero-point terms, HSE06 was 0.35 eV off on average (16% of their size). That missed our marks, but beat predicting no change between like cases. The others' mean misses were: HISS 0.36 eV (17%), r²SCAN 0.39 eV (18%). At the Si and Ge of a channel, its barriers counted from H₂ in the gas were on average 0.33 eV too low (21%), and its energies to free an H atom 0.48 eV too high (18%). Some of the measured barriers count from H₂ dissolved in the oxide, which could move that first error by 0.1 eV (6%) either way. Those are all in Si, SiGe, SiC or SiO₂, and no other material's, passivant's or step's energy was checked."], "members": [{"member": "HF", "note": "The step is Si–Si + HF → Si–F + H–Si.", "HSE06": -0.44, "HISS": -0.55, "r²SCAN": -0.56, "r²SCAN+rVV10": -0.54, "RPBE": -0.27}, {"member": "H₂", "note": "The step is Si–Si + H₂ → Si–H + H–Si.", "HSE06": 0.48, "HISS": 0.41, "r²SCAN": 0.46, "r²SCAN+rVV10": 0.47, "RPBE": 0.66}, {"member": "H₂O", "note": "The step is Si–Si + H₂O → Si–OH + H–Si.", "HSE06": 0.31, "HISS": 0.25, "r²SCAN": 0.23, "r²SCAN+rVV10": 0.24, "RPBE": 0.46}, {"member": "H₂S", "note": "The step is Si–Si + H₂S → Si–SH + H–Si.", "HSE06": 0.71, "HISS": 0.7, "r²SCAN": 0.66, "r²SCAN+rVV10": 0.64, "RPBE": 0.94}, {"member": "NH₃", "note": "The step is Si–Si + NH₃ → Si–NH₂ + H–Si.", "HSE06": 0.74, "HISS": 0.7, "r²SCAN": 0.71, "r²SCAN+rVV10": 0.72, "RPBE": 0.91}], "agreement": {"margin": 0.05, "all methods": {"on_each_member's_sign": {"agree": 5, "disagree": 0}, "on_each_pair's_order": {"agree": 9, "disagree": 0, "too_close_to_tell": 1}}, "HISS against HSE06": {"on_each_member's_sign": {"agree": 5, "disagree": 0}, "on_each_pair's_order": {"agree": 9, "disagree": 0, "too_close_to_tell": 1}, "mean_difference": -0.058, "mean_absolute_difference_as_percent_of_the_mean_size": 10.8, "mean_absolute_difference_in_changes_between_members_as_percent_of_their_mean_size": 8.3}, "r²SCAN against HSE06": {"on_each_member's_sign": {"agree": 5, "disagree": 0}, "on_each_pair's_order": {"agree": 9, "disagree": 0, "too_close_to_tell": 1}, "mean_difference": -0.06, "mean_absolute_difference_as_percent_of_the_mean_size": 11.2, "mean_absolute_difference_in_changes_between_members_as_percent_of_their_mean_size": 9.1}, "r²SCAN+rVV10 against HSE06": {"on_each_member's_sign": {"agree": 5, "disagree": 0}, "on_each_pair's_order": {"agree": 9, "disagree": 0, "too_close_to_tell": 1}, "mean_difference": -0.054, "mean_absolute_difference_as_percent_of_the_mean_size": 10.1, "mean_absolute_difference_in_changes_between_members_as_percent_of_their_mean_size": 8.3}, "RPBE against HSE06": {"on_each_member's_sign": {"agree": 5, "disagree": 0}, "on_each_pair's_order": {"agree": 9, "disagree": 0, "too_close_to_tell": 1}, "mean_difference": 0.18, "mean_absolute_difference_as_percent_of_the_mean_size": 33.6, "mean_absolute_difference_in_changes_between_members_as_percent_of_their_mean_size": 6.2}}}, {"quantity": "the top's height over the separated reactants, with the site neutral, any molecule in the gas and any carrier at the band edge of Si, in eV", "methods_and_checks": ["Plane-wave PAW DFT, with waves that fade out about a cutoff of 510 eV and end at 561, the one k-point (¼, ¼, ¼) and 0.01 eV of Gaussian smearing. A learned potential proposed each route, and r²SCAN and HSE06 each relaxed its ends and its elastic band, unless a member's note says otherwise. The other hybrids are single points on HSE06's path, and the other functionals on r²SCAN's. Each member has its own lowest route, so the partner atoms can differ, as well as what the series changes. A route has a start and an end. Each is this route's own local minimum, with the reactants or the products side by side, and their lowest form can lie well under it. Against 10 measured activation energies of H₂'s reaction with dangling bonds and of the H's loss, with zero-point terms, HSE06 was 0.35 eV off on average (16% of their size). That missed our marks, but beat predicting no change between like cases. The others' mean misses were: HISS 0.36 eV (17%), r²SCAN 0.39 eV (18%). At the Si and Ge of a channel, its barriers counted from H₂ in the gas were on average 0.33 eV too low (21%), and its energies to free an H atom 0.48 eV too high (18%). Some of the measured barriers count from H₂ dissolved in the oxide, which could move that first error by 0.1 eV (6%) either way. Those are all in Si, SiGe, SiC or SiO₂, and no other material's, passivant's or step's energy was checked."], "members": [{"member": "HF", "note": "The step is Si–Si + HF → Si–F + H–Si.", "HSE06": 1.44, "HISS": 1.49, "r²SCAN": 1.07, "r²SCAN+rVV10": 0.91, "RPBE": 1.57}, {"member": "H₂", "note": "The step is Si–Si + H₂ → Si–H + H–Si.", "HSE06": 2.22, "HISS": 2.33, "r²SCAN": 2.1, "r²SCAN+rVV10": 1.99, "RPBE": 2.39}, {"member": "H₂O", "note": "The step is Si–Si + H₂O → Si–OH + H–Si.", "HSE06": 1.97, "HISS": 2.07, "r²SCAN": 1.65, "r²SCAN+rVV10": 1.43, "RPBE": 2.27}, {"member": "H₂S", "note": "The step is Si–Si + H₂S → Si–SH + H–Si.", "HSE06": 1.97, "HISS": 2.01, "r²SCAN": 1.58, "r²SCAN+rVV10": 1.22, "RPBE": 2.5}, {"member": "NH₃", "note": "The step is Si–Si + NH₃ → Si–NH₂ + H–Si.", "HSE06": 2.41, "HISS": 2.51, "r²SCAN": 2.12, "r²SCAN+rVV10": 1.86, "RPBE": 2.83}], "agreement": {"margin": 0.05, "all methods": {"on_each_member's_sign": {"agree": 5, "disagree": 0}, "on_each_pair's_order": {"agree": 7, "disagree": 3}}, "HISS against HSE06": {"on_each_member's_sign": {"agree": 5, "disagree": 0}, "on_each_pair's_order": {"agree": 9, "disagree": 0, "too_close_to_tell": 1}, "mean_difference": 0.08, "mean_absolute_difference_as_percent_of_the_mean_size": 4.0, "mean_absolute_difference_in_changes_between_members_as_percent_of_their_mean_size": 8.7}, "r²SCAN against HSE06": {"on_each_member's_sign": {"agree": 5, "disagree": 0}, "on_each_pair's_order": {"agree": 8, "disagree": 0, "too_close_to_tell": 2}, "mean_difference": -0.298, "mean_absolute_difference_as_percent_of_the_mean_size": 14.9, "mean_absolute_difference_in_changes_between_members_as_percent_of_their_mean_size": 28.3}, "r²SCAN+rVV10 against HSE06": {"on_each_member's_sign": {"agree": 5, "disagree": 0}, "on_each_pair's_order": {"agree": 8, "disagree": 1, "too_close_to_tell": 1}, "mean_difference": -0.52, "mean_absolute_difference_as_percent_of_the_mean_size": 26.0, "mean_absolute_difference_in_changes_between_members_as_percent_of_their_mean_size": 48.4}, "RPBE against HSE06": {"on_each_member's_sign": {"agree": 5, "disagree": 0}, "on_each_pair's_order": {"agree": 8, "disagree": 1, "too_close_to_tell": 1}, "mean_difference": 0.31, "mean_absolute_difference_as_percent_of_the_mean_size": 15.5, "mean_absolute_difference_in_changes_between_members_as_percent_of_their_mean_size": 47.9}}}]}